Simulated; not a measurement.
{"formula": "Ba3LaS4", "space_group": "P2/c", "property": "electric field gradients and quadrupole couplings", "method": {"name": "r²SCAN+rVV10", "program": "dft", "known_error": "In our tests on 74 crystals, 83 quadrupole couplings of various elements lay typically 10% from the measured ones, and within 25% four times in five, though small ones can be far off."}, "notes": ["The gradients are for atoms at rest. Vzz is the tensor's principal value of largest size. A coupling is the size of eQVzz/h, for the isotope's tabulated quadrupole moment Q (Stone, IAEA, INDC(NDS)-0833, 2021). A site's number counts its element's sites in the structure's order."], "caution": "Some of these results are doubtful; see the notes after them.", "structure": {"cell": {"a": 7.665, "b": 8.827, "c": 7.601, "beta": 109.54}, "sites": [["Ba", "2e", 0, 0.1236, 0.25], ["Ba", "2e", 0, 0.6241, 0.25], ["Ba", "2f", 0.5, 0.376, 0.25], ["La", "2f", 0.5, 0.8767, 0.25], ["S", "4g", 0.2599, 0.361, 0.5128], ["S", "4g", 0.271, 0.1153, 0.9983]], "relaxed_in": "r²SCAN+rVV10", "starting_structure": "a calculated one from the Alexandria database"}, "values": {"sites": {"Ba1": {"Vzz_1e21_V_per_m2": 7.16, "asymmetry": 0.8, "isotope": "137Ba", "quadrupole_coupling_size_MHz": 40.9, "highest_NQR_line_MHz": 22.5}, "Ba2": {"Vzz_1e21_V_per_m2": -7.65, "asymmetry": 0.1, "isotope": "137Ba", "quadrupole_coupling_size_MHz": 43.7, "highest_NQR_line_MHz": 21.9}, "Ba3": {"Vzz_1e21_V_per_m2": 3.48, "asymmetry": 0.67, "isotope": "137Ba", "quadrupole_coupling_size_MHz": 19.8, "highest_NQR_line_MHz": 10.6}, "La": {"Vzz_1e21_V_per_m2": 1.25, "asymmetry": 0.98, "isotope": "139La", "quadrupole_coupling_size_MHz": 6.22, "highest_NQR_line_MHz": 1.2}, "S1": {"Vzz_1e21_V_per_m2": 1.5, "asymmetry": 0.06, "isotope": "33S", "quadrupole_coupling_size_MHz": 2.51, "highest_NQR_line_MHz": 1.26}, "S2": {"Vzz_1e21_V_per_m2": -1.42, "asymmetry": 0.06, "isotope": "33S", "quadrupole_coupling_size_MHz": 2.38, "highest_NQR_line_MHz": 1.19}}}, "ground_state": {"method": "r²SCAN+rVV10", "program": "dft", "energy_above_hull_meV_per_atom": 30, "magnetic_order": "none"}, "notes_on_the_results": {"notes": ["At Ba1, Ba2, Ba3, S1 and S2, a coarser mesh of k-points may change the gradient by up to a quarter, or by 0.04 × 10²¹ V/m² where it is small.", "Where the asymmetry is near 1, Vzz's sign and axis say little."]}, "run_times": {"this_property": ["r²SCAN+rVV10 single point with electric field gradients, 2 runs (16 atoms): 24 s (192 k-points) and 32 s (420 k-points) on 16 vCPUs (AMD EPYC)."]}}